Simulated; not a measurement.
{"formula": "KGaSb", "space_group": "Pmmn", "property": "orbital make-up of the electronic states", "method": {"name": "r²SCAN+rVV10, with Löwdin's projections of the states", "program": "our DFT code", "known_error": "In our tests on 61 crystals, our DFT code and VASP agreed within 0.05 eV on a centre and 1 point on a share nine times in ten, but another choice of orbitals often changes a share by 10 to 60% of itself, and typically moves a centre by 0.1 eV, or by 0.3 for an early metal's d and 0.7 for a metal's p."}, "notes": ["Our DFT code projects the states on free atoms' orbitals, made orthogonal by Löwdin's method, and our own script averages over energy, so counts and shares are approximate.", "A shell's centre is the mean energy of the middle 80% of its filled states, over all its element's atoms, and its marks are the means around their 10% and 90% points. Its count includes its share of the bonds, so a formally empty shell has one too.", "Energies are from the Fermi level, and states are counted down to −17 eV. A shell may have gaps between its marks, so its centre is a mean and needn't be a level. Weight in a distant band can pull a mark far out, and the centre too.", "Densities of states are of both spins, and are converged to about 5%, except beside narrow peaks and in dips. Those at the Fermi level are averaged over about 0.1 eV, so beside a steep edge they take in its tail.", "The empty d shell of K isn't projected on, though those of Ca, Sr and Ba are. So the other atoms' figures take in part of that weight, and can read up to about a fifth higher than they would beside one of those three.", "The rest of the states lies in shells that aren't named, such as most elements' outer s, or in no orbital, as between the atoms. Most metals' empty p shells aren't projected on, so their neighbours' counts and shares take in part of that weight.", "These states are calculated without spin–orbit coupling, which would split Sb 5p."], "values": {"filled_shells": {"K 3p": {"electrons_per_atom": 6.0, "centre_eV": -15.76, "lower_mark_eV": -15.8, "upper_mark_eV": -15.7}, "Ga 4s": {"electrons_per_atom": 1.5, "centre_eV": -5.87, "lower_mark_eV": -10.2, "upper_mark_eV": -1.1}, "Ga 4p": {"electrons_per_atom": 1.9, "centre_eV": null, "lower_mark_eV": null, "upper_mark_eV": -1.1}, "Sb 5s": {"electrons_per_atom": 1.6, "centre_eV": -9.63, "lower_mark_eV": -11.2, "upper_mark_eV": -5.3}, "Sb 5p": {"electrons_per_atom": 3.7, "centre_eV": -3.1, "lower_mark_eV": -6.4, "upper_mark_eV": -1.5}}, "states_at_the_fermi_level_per_eV_per_atom": 0.19, "mean_states_per_eV_per_atom_in_ranges_from_the_fermi_level": {"−1.5 to 0 eV": 0.2, "−0.3 to 0 eV": 0.18, "0 to 0.3 eV": 0.24, "0 to 1.5 eV": 0.38}, "shares_at_the_fermi_level_percent": {"Ga 4p": 34, "Sb 5p": 26, "Ga 4s": 26, "Sb 5s": 5, "the rest": 11}, "states_at_the_fermi_level_per_eV_per_atom_of_its_element": {"Ga 4s": 0.15, "Ga 4p": 0.19, "Sb 5s": 0.027, "Sb 5p": 0.15}}, "structure": {"origin_choice": 2, "cell": {"a": 4.961, "b": 5.063, "c": 7.437}, "sites": [["K", "2a", 0.25, 0.25, 0.171], ["Ga", "2b", 0.25, 0.75, 0.5047], ["Sb", "2a", 0.25, 0.25, 0.6811]], "relaxed_in": "r²SCAN+rVV10", "starting_structure": "a calculated one from the Alexandria database"}, "ground_state": {"method": "r²SCAN+rVV10", "program": "our DFT code", "energy_above_hull_meV_per_atom": 50, "magnetic_order": "none"}, "notes_on_the_results": {"notes": ["Part of Ga 4p lies far down, among the s bands, which pull its lower mark down to −10.4 eV, and can pull its centre too, which comes out at −4.36 eV, so neither is given as a value.", "Within 1.5 eV of the Fermi level the density of states, per eV and atom and averaged over about 0.1 eV, is highest (0.60) at the upper end of that range. Within 1.5 eV of the Fermi level it is lowest (0.14) at −0.65 eV."]}, "run_times": {"this_property": ["Our DFT code, r²SCAN+rVV10 single point with density of states (6 atoms, 245 k-points, 1,521-point k-mesh for the density of states): 27 s on 16 vCPUs (Intel Xeon)."]}}